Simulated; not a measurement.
{"formula": "C9H6EuN3O7", "space_group": "P-1", "property": "effective masses", "method": {"name": "r²SCAN+rVV10 without spin–orbit coupling or phonons, as the bare bands' conductivity masses, averaged over each edge's carriers at 300 K", "program": "The DFT code and BoltzTraP2 26.3.1", "known_error": "We have no test on magnets or on bands as narrow as its electrons' and holes', whose masses depend strongly on the functional, and whose real carriers often hop as small polarons."}, "notes": ["A carrier's mass is the harmonic mean over directions.", "The distance to the next band is the least at one k-point, among the states within 0.1 eV of the edge.", "A density-of-states mass is that of one band with both spins which would hold as many carriers.", "Spin–orbit coupling on its heavy atoms can change the masses markedly.", "The moments are held in their order, which a real crystal may have lost at 300 K. Another order, even of nearly the same energy, can halve or double a heavy mass.", "Values are capped at 50 mₑ. A heavier mass is only rough, and the interpolation's noise can make it far too light.", "Coordinates of k are in the reciprocal axes of the conventional cell.", "The remaining notes are on the crystal's structure and ground state.", "r²SCAN puts Eu's filled 4f levels too high, which narrows the gap of a compound of divalent Eu or closes it, and its volume can be 5% too small. It also binds trivalent Eu too weakly, by about 0.6 eV for each Eu atom beyond its usual error, in our test against measurement.", "Beside the open 4f shell of trivalent Ce, Eu or Yb, the gap in r²SCAN+rVV10 usually opens at the 4f levels, and was 4 to 8 times too narrow in our tests on five oxides.", "r²SCAN+rVV10 can choose the wrong magnetic order, or give one to a crystal that really has none."], "caution": "Some of these results are doubtful; see the notes after them.", "structure": {"cell": {"a": 7.02, "b": 7.93, "c": 10.137, "alpha": 92.49, "beta": 100.06, "gamma": 103.52}, "sites": [["Eu", "2i", 0.214, 0.2104, 0.0804], ["C", "2i", 0.0587, 0.8794, 0.2378], ["C", "2i", 0.093, 0.5507, 0.9741], ["C", "2i", 0.1507, 0.7491, 0.4884], ["C", "2i", 0.166, 0.9999, 0.3534], ["C", "2i", 0.2097, 0.9358, 0.4785], ["C", "2i", 0.3026, 0.0536, 0.5904], ["C", "2i", 0.3075, 0.281, 0.4428], ["C", "2i", 0.3503, 0.2292, 0.5726], ["C", "2i", 0.4957, 0.0424, 0.9326], ["O", "2i", 0.013, 0.9399, 0.123], ["O", "2i", 0.0752, 0.6806, 0.9118], ["O", "2i", 0.1818, 0.6767, 0.5945], ["O", "2i", 0.2478, 0.4945, 0.9989], ["O", "2i", 0.4062, 0.1614, 0.9173], ["O", "2i", 0.4215, 0.0174, 0.1523], ["O", "2i", 0.4663, 0.6008, 0.8001], ["N", "2i", -0.0059, 0.2886, 0.7511], ["N", "2i", 0.0543, 0.6542, 0.3712], ["N", "2i", 0.2179, 0.1706, 0.3352], ["H", "2i", -0.0105, 0.5246, 0.3763], ["H", "2i", 0.3365, 0.0072, 0.6884], ["H", "2i", 0.3465, 0.4177, 0.4245], ["H", "2i", 0.3759, 0.6526, 0.74], ["H", "2i", 0.3904, 0.5523, 0.8685], ["H", "2i", 0.4175, 0.3252, 0.6577]], "relaxed_in": "r²SCAN+rVV10", "starting_structure": "a measured one from the Crystallography Open Database"}, "values": {"electron_mass_mₑ": 14, "electron_masses_by_direction_mₑ": {"at 3° from [1−10]": 5.0, "at 13° from [11−1]": "over 50", "at 11° from [111]": "over 50"}, "electron_mass_within_layers_mₑ": 9.5, "electron_density_of_states_mass_mₑ": 8.7, "effective_density_of_conduction_states_at_300_K_per_cm3": 6.5e+20, "conduction_bottom_at": "near k = (0.16, 0.11, −0.17)", "distance_to_the_next_conduction_band_of_its_spin_eV": 0.01, "distance_to_the_conduction_bottom_of_the_other_spin_eV": 2.18, "hole_mass_mₑ": 9.9, "hole_masses_by_direction_mₑ": {"at 12° from [01−1]": 4.6, "at 22° from [111]": 14, "at 24° from [1−1−1]": "over 50"}, "hole_mass_within_layers_mₑ": 13, "hole_density_of_states_mass_mₑ": 5.7, "effective_density_of_valence_states_at_300_K_per_cm3": 3.4e+20, "valence_top_at": "zone-boundary point k = (0.5, 0, −0.5)", "distance_to_the_next_valence_band_of_its_spin_eV": 0.01, "distance_to_the_valence_top_of_the_other_spin_eV": 0.11}, "ground_state": {"method": "r²SCAN+rVV10", "program": "dft", "energy_above_hull_meV_per_atom": 178, "magnetic_order": "ferromagnetic", "kind_of_order_is_decided_in_this_method": false}, "notes_on_the_results": {"notes": ["Electrons, whose edge lies at a point near k = (0.16, 0.11, −0.17): 4.98 mₑ at 3° from [1−10], 94 at 13° from [11−1] and 180 at 11° from [111], with a harmonic mean of 13.8. Within the layers the mass runs from 4.99 mₑ at 3° from [1−10] to 110 at 10° from [110], with a harmonic mean of 9.53, or 9.07 with the heavier counted as 50. Their density-of-states mass, that of one band with both spins which would hold as many carriers as all their valleys do, is 8.73 mₑ. At the edge's own wavevector, the next band of its spin lies 0.15 eV higher. Among the states within 0.1 eV of the edge, that vertical distance falls to about 0.01 eV. The other spin's edge lies about 2.18 eV higher.", "Holes, whose edge lies at the zone-boundary point k = (0.5, 0, −0.5): 4.62 mₑ at 12° from [01−1], 14.3 at 22° from [111] and 65 at 24° from [1−1−1], with a harmonic mean of 9.94. Within the layers the mass runs from 8.28 mₑ at 7° from the normal to the ac plane to 33.0 at 5° from a, with a harmonic mean of 13.2. Their density-of-states mass, that of one band with both spins which would hold as many carriers as all their valleys do, is 5.73 mₑ. At the edge's own wavevector, the next band of its spin lies 0.18 eV lower. Among the states within 0.1 eV of the edge, that vertical distance falls to about 0.01 eV. The other spin's edge lies about 0.11 eV lower.", "HSE06 puts the conduction bottom near k = (0.22, 0.12, −0.26), so the electrons' masses may differ from these.", "HSE06 puts the valence top near k = (0.22, 0.12, −0.26), so the holes' masses may differ from these.", "The gap of these bands, 0.25 eV, is well under HSE06's, 1.94, so their edges may be other states than the real ones, or have other shapes.", "The remaining notes are on the crystal's structure and ground state.", "Its Eu has a moment of about 6 μB, which marks it as trivalent, or nearly so. The real trivalent ion has no moment in its ground state, since its orbital moment, which is left out here, cancels its spin. r²SCAN+rVV10 also puts its one empty majority-spin 4f level at or just above the Fermi level, which closes any real gap or makes it far too narrow.", "The magnetic order is undecided, since the lowest states are too close to rank with confidence."]}, "run_times": {"this_property": ["r²SCAN+rVV10 single point with band energies, 6 runs (52 atoms, 80 k-points, spin-polarised): from 58 s (bands at 1 k-point) to 4.4 min (bands at 293 k-points) on 16 vCPUs, summing to 13 min.", "BoltzTraP2, band interpolation and Boltzmann transport (52 atoms, 7 bands, 364 irreducible k-points): 7 s on 4 vCPUs (AMD EPYC).", "Together these used 3.5 vCPU-hours."]}}